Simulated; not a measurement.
{"formula": "Ca3GdTi4O12", "space_group": "Pm", "property": "Bader charges", "method": {"name": "r²SCAN+U (U = 1.4 eV on Ti), with Bader's analysis of the density", "program": "our DFT code", "known_error": "In our tests on over 100 crystals, our DFT code's and VASP's mean charges of an element differed by 0.01 e in the median, and by about 0.3 e at most, in perchlorates, where our DFT code's match a calculation with all the electrons."}, "notes": ["A Bader charge is not an oxidation state: in a salt it's usually smaller, and in an alloy it also counts how the atoms share the space.", "Our own script averages the atoms' charges, and gives any maximum of the density on a bond between two like atoms of a non-metal or metalloid to those atoms.", "Electrons between the atoms, as in an electride, count as an atom's unless the density has a maximum there.", "The remaining notes are on the crystal's structure and ground state.", "r²SCAN+U can choose the wrong magnetic order, or give one to a crystal that really has none."], "caution": "The crystal's structure or ground state is in some doubt; see the notes after the results.", "structure": {"cell": {"a": 5.375, "b": 7.664, "c": 5.49, "beta": 90.16}, "sites": [["Ca", "1a", 0, 0, 0], ["Ca", "1a", 0.4816, 0, 0.4982], ["Ca", "1b", 0.5027, 0.5, 0.5914], ["Gd", "1b", 0.9817, 0.5, 0.0986], ["Ti", "2c", 0.4898, 0.2473, 0.0436], ["Ti", "2c", 0.9936, 0.2475, 0.5473], ["O", "1a", 0.5706, 0, 0.068], ["O", "1a", 0.9098, 0, 0.5661], ["O", "1b", 0.0741, 0.5, 0.522], ["O", "1b", 0.4035, 0.5, 0.0214], ["O", "2c", 0.1952, 0.2122, 0.2492], ["O", "2c", 0.2875, 0.2072, 0.7508], ["O", "2c", 0.703, 0.2977, 0.3318], ["O", "2c", 0.7897, 0.296, 0.8403]], "relaxed_in": "r²SCAN+U (U = 1.4 eV on Ti)", "starting_structure": "a guess, made by putting other elements into another crystal's structure, and relaxing or resizing it with learned potentials"}, "values": {"mean_charges_e": {"Ca": 1.6, "Gd": 2.15, "Ti": 2.3, "O": -1.35}, "mean_basin_volumes_Å3": {"Ca": 11.3, "Gd": 13.9, "Ti": 6.9, "O": 12.6}}, "ground_state": {"method": "r²SCAN+U", "program": "our DFT code", "energy_above_hull_meV_per_atom": 0, "magnetic_order": "ferromagnetic"}, "notes_on_the_results": {"notes": ["The remaining notes are on the crystal's structure and ground state.", "The ground state's Fermi level lies about 0.6 eV above a gap of about 2.8 eV, with 1 electron between them for every 20 atoms.", "The crystal comes out as a metal with its U, which suits insulators: a U favours moments, and an order of charges or orbitals that would open a gap can be missed."]}, "run_times": {"this_property": ["Our DFT code, r²SCAN+U single point with Bader charges (20 atoms, 500 k-points, spin-polarised): 3.5 min on 16 vCPUs (AMD EPYC)."]}}